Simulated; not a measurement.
{"formula": "Ag4NiF7", "space_group": "P-1", "property": "magnetic ground state among collinear orders", "method": {"name": "r²SCAN+U (U = 2.4 eV on Ni)", "program": "dft", "known_error": "On oxides and halides with a U in our tests, it told rightly whether a magnet has a net moment or is an antiferromagnet in 158 of 184, missed measured ordered moments by 0.3 μB on average, and gave an order to 10 of 11 that really have none. Its competing phases and elements may have used any of our builds. Put on one zero, their energies agreed within 0.13 meV per atom in nine of ten, but about one magnetic run in fifty ended in another state."}, "notes": ["The moments are spins alone, and a site's is that within a sphere whose radius is about 0.4 of its atom's shortest bond.", "A label such as F2 counts that element's sites, in the structure's order."], "caution": "Some of these results are doubtful; see the notes after them.", "values": {"magnetic_order": "antiferromagnetic", "kind_of_order_is_decided_in_this_method": true, "net_moment_μB_per_formula_unit": 0.0, "site_moments_μB": {"Ni": [1.73, -1.73], "F2": [0.03, -0.03], "F3": [0.04, -0.04]}, "list_of_orders_from_another_structure_or_filling": [{"order": "parallel spins", "energy_meV_per_magnetic_atom": 0}, {"order": "the ground state's order (spins opposed in all of the Ni–Ni pairs at 3.82 Å, none at 5.39 Å and half at 8.19 Å)", "energy_meV_per_magnetic_atom": 0.3}, {"order": "spins opposed in all of the Ni–Ni pairs at 3.82 Å, all at 5.39 Å and half at 8.19 Å", "energy_meV_per_magnetic_atom": 1.7}, {"order": "spins opposed in none of the Ni–Ni pairs at 3.82 Å, none at 5.39 Å and all at 8.19 Å", "energy_meV_per_magnetic_atom": 14.7}]}, "structure": {"cell": {"a": 3.868, "b": 5.321, "c": 8.202, "alpha": 74.99, "beta": 80.71, "gamma": 86.68}, "sites": [["Ag", "2i", 0.2637, 0.8289, 0.3873], ["Ag", "2i", 0.4725, 0.4017, 0.18], ["Ni", "1a", 0, 0, 0], ["F", "1d", 0.5, 0, 0], ["F", "2i", 0.0094, 0.365, 0.859], ["F", "2i", 0.092, 0.8951, 0.7765], ["F", "2i", 0.29, 0.2955, 0.477]], "relaxed_in": "r²SCAN+U (U = 2.4 eV on Ni)", "starting_structure": "a calculated one from the Alexandria database"}, "ground_state": {"method": "r²SCAN+U", "program": "dft", "energy_above_hull_meV_per_atom": 39}, "notes_on_the_results": {"notes": ["By their coarse meshes of k-points, the list's energies can be several meV off.", "The runs in the list of orders had another structure, spin state or filling of the orbitals than the ground state, so their energies don't measure the coupling of its spins.", "The crystal's relaxation began in space group C2/m with 12 atoms in the primitive cell, and didn't keep that symmetry.", "Spins are opposed in all of the Ni–Ni pairs at 3.87 Å and in none at 5.32 Å. The spins form alternating (101) layers, 3.7 Å apart. The pairs that F bridges at over 140° are Ni–F–Ni at 3.87 Å (180°), all opposed.", "This is the lowest state found from 37 collinear starts. The list's distances and energies, per Ni, are from rougher runs with fewer k-points, on the structure to which parallel spins first relaxed. With the two compared states relaxed and with the full k-points, this state lies 14.4 meV per Ni below parallel spins. The list leaves out further states, from +15.8 up.", "This order ends lower than in the list, after a relaxation that strains the crystal by up to 6.5% and shifts atoms by up to 0.24 Å.", "Parallel spins gain 63 meV per Ni when they are relaxed from this order's own structure. The comparison of the orders is with that state, on a finer k-mesh than the other final runs', on whose own mesh it lies 14.4 meV per Ni above this one.", "The electrons with a U may settle in several states, and this is the lowest that a search found in this cell.", "The ground state's Fermi level lies about 0.2 eV below a gap of about 1.4 eV, with 2 holes between them for every 24 atoms.", "The crystal comes out as a metal with its U, which suits insulators: a U favours moments, and an order of charges or orbitals that would open a gap can be missed."]}}